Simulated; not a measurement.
{"fragment": "N(CH3)2", "formula": "C2H6N", "face": "Ni₂Al₃(10-11)", "about": "Part of a network of reactions for the thermal atomic layer deposition of Ni2Al3 on itself. The slab was cut from the crystal at rev-vdW-DF2's lattice (a = 4.023, c = 4.895 Å), and is 8.5 Å thick, with its lowest 56% of atoms held and Al outermost. In rev-vdW-DF2 it had the lowest surface energy of 27 endings of 9 low-index faces that aren't polar, each in its smallest cell, at chemical potentials midway between those of the film's equilibria with its two neighbouring solids. In rev-vdW-DF2's tests of this slab with Cl, CO and an adatom, a finer k-mesh than the energies' moved an energy of adsorption by up to 0.01 eV (0.9%), a wider cell (where the site was the same) by 0.01 eV (0.9%), and more held layers by 0.04 eV (2.9%), where the percentages are of those energies' mean size.", "method": "Plane-wave PAW DFT. rev-vdW-DF2 made the structures and vibrations, from starts that learned potentials proposed, and r²SCAN+rVV10, optB88-vdW and RPBE are single points on those structures. optB88-vdW is close kin to rev-vdW-DF2, so their agreement shows little, and RPBE has no dispersion, so it binds large fragments too weakly. A star marks what is adsorbed. Each fragment is alone in its cell on a clean face, where a film that grows is crowded and rough. Energies are electronic, with no zero-point energy unless they say so. The slab is Al60Ni30, with its lowest 50 atoms held, in a cell of 1.21 nm² by 25 Å, with a dipole correction. Its k-mesh is 2×2 shifted for structures and 3×3 for energies, which are extrapolated from a Gaussian smearing of 0.2 eV. Each energy had a search for lower electronic states. rev-vdW-DF2's also tested for a magnet, and the other methods have spin only where it found one. Free molecules and solids were relaxed in rev-vdW-DF2 too, in cells and meshes of their own, and each method has one cutoff for them and the slab. Atoms count as bonded within 1.22 times the sum of their covalent radii plus 0.1 Å, and hollows of different stacking aren't told apart. Wavenumbers are with the slab held still, so by the reduced mass the stretch of a bond to one of its atoms is too low, by up to about half where that atom is much the lighter.", "search": "The learned potential PET-MAD relaxed 112 starts, which were made by docking it at random sites. It then tried 64 changes to the lowest. Another learned potential relaxed 144 more starts. DFT relaxed 3 of the proposed structures.", "known_errors": ["Against 9 binding energies of H, O and small molecules on Ru, Rh and Ir, derived from measurements, the mean absolute error was 0.33 eV (29% of the mean size) in rev-vdW-DF2, 0.49 (43%) in r²SCAN+rVV10, 0.33 (29%) in optB88-vdW and 0.29 (25%) in RPBE. In rev-vdW-DF2, all of them were too strong. RPBE's error is mostly that of NH₃ and two alkanes, which it binds too weakly or not at all. In rev-vdW-DF2, 7 differences between them of over 0.2 eV (0.61 on average) were 25% off, and 100% had the right sign. So rev-vdW-DF2 missed our pass mark (0.2 eV and 25%, with differences under 50% off and 85% right in sign). Trends between faces are barely tested. No measured case had a halogen, a precursor or a large ligand, or was on Mo or a compound.", "A random 75 early fragments were searched again, about three times as hard and from another seed. In rev-vdW-DF2 that found a state over 0.1 eV lower (3% of a mean formation energy) in 6 of them, by at most 0.8 eV. The larger ones among them had had about 50 to 65 starts on PET-MAD, where later ones have 112."], "formation_energy_eV": {"reaction": "2 CH4(g) + NH3(g) → N(CH3)2* + 2.5 H2(g)", "rev-vdW-DF2": 0.33, "r²SCAN+rVV10": 0.5, "optB88-vdW": 0.25, "RPBE": 1.29, "range": "1.04 eV, 176% of their mean size (0.25 eV without RPBE)", "signs": "agree"}, "in_rev-vdW-DF2": {"bonded": "N to 2 Al", "bonds_to_the_slab_Å": {"N5–Al(s)": [2.06, 2.06]}, "own_bonds_Å": {"C1–H2": 1.1, "C1–H3": 1.1, "C1–H4": 1.1, "C1–N5": 1.48, "N5–C6": 1.48, "C6–H7": 1.1, "C6–H8": 1.1, "C6–H9": 1.1}, "bader_charge_e": -0.9, "bader_charges_e": {"C1": 0.29, "H2": 0.0, "H3": -0.02, "H4": 0.0, "N5": -1.45, "C6": 0.29, "H7": 0.0, "H8": -0.02, "H9": 0.0}, "work_function_eV": {"clean": 3.87, "with_it": 3.48}, "largest_move_of_a_slab_atom_Å": 0.43, "wavenumbers_cm-1": "112 126 142 234 256 259 285 390 484 885 1008 1075 1080 1132 1182 1375 1402 1416 1430 1437 1447 2888 2893 2947 2950 2951 2959", "poses_and_their_eV_above_it_on_the_structures_mesh": [["N to 2 Al", 0.0], ["N to 2 Al", 0.36]], "structure_Å": "C1 0.00 0.00 2.68; H2 -0.19 0.88 3.31; H3 0.92 0.20 2.10; H4 0.19 -0.87 3.33; N5 -1.15 -0.26 1.78; C6 -2.31 -0.50 2.67; H7 -2.50 0.39 3.29; H8 -3.21 -0.72 2.09; H9 -2.12 -1.36 3.34; Al(s) -0.84 -1.58 0.23; Al(s) -1.45 1.06 0.22"}, "run_times": ["a search for a fragment's poses with the learned potential PET-MAD (99 atoms): 584 s on 16 vCPUs (AMD EPYC).", "relaxations with a learned potential, and not DFT (99 atoms): 23 s on one shared H100.", "rev-vdW-DF2 relaxation of a slab, 4 runs (90 to 99 atoms): 31 to 374 s each on 16 vCPUs (AMD EPYC, Intel Xeon).", "rev-vdW-DF2 single point on a slab, with a search for lower electronic states, 3 runs (90 to 99 atoms): 43 to 650 s each on 16 vCPUs (AMD EPYC, Intel Xeon).", "r²SCAN+rVV10 single point on a slab, with a search for lower electronic states, 2 runs (90 to 99 atoms): 135 to 144 s each on 16 vCPUs (AMD EPYC).", "optB88-vdW single point on a slab, with a search for lower electronic states, 2 runs (90 to 99 atoms): 32 to 57 s each on 16 vCPUs (AMD EPYC).", "RPBE single point on a slab, with a search for lower electronic states, 2 runs (90 to 99 atoms): 42 to 65 s each on 16 vCPUs (AMD EPYC, Intel Xeon).", "rev-vdW-DF2 force constants of an adsorbate by finite differences in the DFT code, 2 runs (99 atoms): 679 to 721 s each on 16 vCPUs (Intel Xeon)."]}